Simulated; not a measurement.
{"formula": "MnV2O4", "space_group": "Fd-3m", "property": "the elastic constants, and the bulk, shear and Young's moduli", "method": {"name": "small strains, starting from the crystal as relaxed in PBEsol", "program": "our DFT code", "run_in": "PBEsol", "as_run": ["Our DFT code strained the relaxed crystal, in PBEsol."], "in_general": "The cell is strained slightly along each independent direction, its atoms are relaxed, and the elastic constants are read from the stresses, in the ground state's own method and magnetic order. The moduli are Hill's means for a dense polycrystal at 0 K. They say how a perfect crystal gives at first, and nothing of when it yields or breaks. Our DFT code, VASP or ABINIT gives the forces and stresses, and our own scripts fit the constants to them. Outside our DFT code they also relax the atoms, and they correct VASP's stress for its cutoff.", "caveats": ["The ground state's runs didn't search the filling of the open d or f shell, so a state of lower energy, perhaps with a gap, may have been missed."]}, "notes": ["Our DFT code strained the relaxed crystal, in PBEsol."], "caution": "Some of these results are doubtful; see the notes after them.", "values": {"bulk_modulus_in_GPa": 177, "shear_modulus_in_GPa": 37, "Young's_modulus_in_GPa": 105}, "structure": {"origin_choice": 2, "cell": {"a": 8.337}, "sites": [["Mn", "8a", 0.125, 0.125, 0.125], ["V", "16d", 0.5, 0.5, 0.5], ["O", "32e", 0.2603, 0.2603, 0.2603]], "relaxed_in": "PBEsol", "starting_structure": "a measured one from the Crystallography Open Database"}, "notes_on_the_results": {"notes": ["Elastic constants in GPa (atoms relaxed under strains of about 2%, averaged over magnetic domains): C₁₁ = 233, C₁₂ = 150, C₄₄ = 34.9.", "A polycrystal, by Hill's mean: bulk modulus 177 GPa, shear modulus 37.4 GPa, Young's modulus 105 GPa, Poisson's ratio 0.40.", "A strain moves atoms by up to 0.07 Å, so a constant may depend on the strain's size."]}, "run_times": {"this_calculation": ["Our DFT code, PBEsol relaxation in a fixed cell for the elastic constants, 5 runs (14 atoms, 12×12×12 k-mesh, spin-polarised): from 4.4 min (4 steps) to 58 min (11 steps) on 16 vCPUs, summing to 1.7 h.", "Our DFT code, PBEsol single point for the elastic constants (14 atoms, 12×12×12 k-mesh, spin-polarised): 48 s on 16 vCPUs (AMD EPYC).", "Together these used 27 vCPU-hours."]}}